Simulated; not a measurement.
{"formula": "AcSiS3", "space_group": "P2_1/c", "property": "effective masses", "method": {"name": "r²SCAN+rVV10 without spin–orbit coupling or phonons, as the bare bands' conductivity masses, averaged over each edge's carriers at 300 K", "program": "The DFT code and BoltzTraP2 26.3.1", "known_error": "In our tests against HSE06 with spin–orbit coupling, r²SCAN's mean masses were 8% off for the electrons of 12 semiconductors and 13% off for the holes of nine, which were mostly too light."}, "notes": ["A carrier's mass is the harmonic mean over directions.", "The distance to the next band is the least at one k-point, among the states within 0.1 eV of the edge.", "Coordinates of k are in the reciprocal axes of the conventional cell.", "The remaining notes are on the crystal's structure and ground state.", "The gap in r²SCAN+rVV10 is typically 20 to 30% too narrow, by our tests."], "values": {"electron_mass_mₑ": 2.0, "electron_masses_by_direction_mₑ": {"at 17° from a": 1.7, "along b": 1.8, "at 17° from the normal to the ab plane": 3.2}, "electron_density_of_states_mass_mₑ": 5.4, "effective_density_of_conduction_states_at_300_K_per_cm3": 3.2e+20, "conduction_bottom_at": "near k = (0.37, 0.21, −0.64)", "distance_to_the_next_conduction_band_eV": 0.0, "hole_mass_mₑ": 1.6, "hole_masses_by_direction_mₑ": {"at 2° from the normal to the bc plane": 1.2, "at 2° from c": 1.6, "along b": 2.2}, "hole_density_of_states_mass_mₑ": 1.5, "effective_density_of_valence_states_at_300_K_per_cm3": 4.8e+19, "valence_top_at": "Γ", "distance_to_the_next_valence_band_eV": 0.2}, "structure": {"cell": {"a": 6.661, "b": 7.821, "c": 11.32, "beta": 123.9}, "sites": [["Ac", "4e", 0.2041, 0.122, 0.249], ["Si", "4e", 0.1408, 0.6017, 0.0674], ["S", "4e", 0.0709, 0.1904, 0.9356], ["S", "4e", 0.2958, 0.6829, 0.9558], ["S", "4e", 0.3852, 0.0041, 0.7704]], "relaxed_in": "r²SCAN+rVV10", "starting_structure": "a calculated one from the Alexandria database"}, "ground_state": {"method": "r²SCAN+rVV10", "program": "dft", "energy_above_hull_meV_per_atom": 0, "magnetic_order": "none"}, "run_times": {"this_property": ["r²SCAN+rVV10 single point with band energies, 6 runs (20 atoms, 24 k-points): from 22 s (bands at 40 k-points) to 97 s (bands at 320 k-points) on 16 vCPUs, summing to 5.4 min.", "r²SCAN+rVV10 single point with band energies (20 atoms, 24 k-points, bands at 1 k-point): 54 s on 4 vCPUs (Intel Xeon).", "BoltzTraP2, band interpolation and Boltzmann transport (20 atoms, 8 bands, 655 irreducible k-points): 28 s on 4 vCPUs (Intel Xeon).", "Together these used 92 vCPU-minutes."]}}